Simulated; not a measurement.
{"formula": "Zr5Cu3", "space_group": "P4/mmm", "property": "magnetic moments under pressure", "method": {"name": "r²SCAN, from cells of slightly less and more volume with the shape and atoms relaxed, at 0 K", "program": "dft", "known_error": "In our tests of r²SCAN on three strongly magnetic metals, the net moment's fall with pressure was within 12% of the measured one in two of them, but three times too small in YFe₂, and in 29 crystals whose d ln m/d ln V was 1 or more, another meta-GGA found no magnetic order in half, and typically differed by a factor of two in the rest."}, "notes": ["The remaining notes are on the crystal's structure and ground state.", "r²SCAN can give a metal moments that are too large, or that the real one lacks, and can choose the wrong order."], "caution": "The crystal's structure or ground state is in some doubt; see the notes after the results.", "values": {"log_moment_slope_with_log_volume": 1.72, "hydrostatic_bulk_modulus_GPa": 115}, "structure": {"cell": {"a": 3.226, "c": 14.466}, "sites": [["Zr", "1a", 0, 0, 0], ["Zr", "2g", 0, 0, 0.2329], ["Zr", "2h", 0.5, 0.5, 0.3809], ["Cu", "1b", 0, 0, 0.5], ["Cu", "2h", 0.5, 0.5, 0.1159]], "relaxed_in": "r²SCAN", "starting_structure": "a calculated one from the Alexandria database"}, "ground_state": {"method": "r²SCAN", "program": "dft", "energy_above_hull_meV_per_atom": 21, "magnetic_order": "ferromagnetic", "kind_of_order_is_decided_in_this_method": false}, "notes_on_the_results": {"notes": ["With 2% less and more volume (steps of 0.02 in ln V), and the shape and atoms relaxed, in the same magnetic order, the pressure changes by +2.40 and −2.22 GPa, which is a bulk modulus of 115 GPa. Each 1% of volume changes a by 0.33% and c by 0.33%.", "The integral of the spin density's size, which is 0.14 μB per atom, changes by −3.50% when squeezed and by +3.38% when stretched, so d ln m/d ln V is 1.72. The net moment changes by −0.022 and +0.021 μB per formula unit.", "The remaining notes are on the crystal's structure and ground state.", "The magnetic order is undecided, since the lowest states are too close to rank with confidence."]}, "run_times": {"this_property": ["r²SCAN relaxation in a fixed cell, 7 runs (8 atoms, 576 k-points, spin-polarised): from 21 s to 44 s (both of those: 2 steps) on 16 vCPUs (AMD EPYC), summing to 3.4 min."]}}